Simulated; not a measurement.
{"formula": "CuMnIO6", "space_group": "P4_2nm", "property": "effective masses", "method": {"name": "r²SCAN without spin–orbit coupling or phonons, as the bare bands' conductivity masses, averaged over each edge's carriers at 300 K", "program": "The DFT code and BoltzTraP2 26.3.1"}, "notes": ["A carrier's mass is the harmonic mean over directions.", "The distance to the next band is the least at one k-point, among the states within 0.1 eV of the edge.", "The moments are held in their order, which a real crystal may have lost at 300 K. Another order, even of nearly the same energy, can halve or double a heavy mass.", "Coordinates of k are in the reciprocal axes of the conventional cell.", "The remaining notes are on the crystal's structure and ground state.", "r²SCAN can choose the wrong magnetic order, or give one to a crystal that really has none."], "caution": "Some of these results are doubtful; see the notes after them.", "structure": {"cell": {"a": 4.663, "c": 8.899}, "sites": [["Cu", "2a", 0, 0, 0], ["Mn", "2a", 0, 0, 0.3308], ["I", "2a", 0, 0, 0.6669], ["O", "4c", 0.185, 0.185, 0.5004], ["O", "4c", 0.1925, 0.1925, 0.8256], ["O", "4c", 0.2058, 0.2058, 0.1693]], "relaxed_in": "r²SCAN", "starting_structure": "a calculated one from the Alexandria database"}, "values": {"electron_mass_mₑ": 3.4, "electron_masses_by_direction_mₑ": {"in the ab plane": 2.4, "along c": 47}, "electron_density_of_states_mass_mₑ": 6.2, "effective_density_of_conduction_states_at_300_K_per_cm3": 3.9e+20, "conduction_bottom_at": "near k = (0.06, 0.04, 0.01)", "distance_to_the_next_conduction_band_of_its_spin_eV": 0.07, "hole_mass_mₑ": 3.8, "hole_masses_by_direction_mₑ": {"in the ab plane": 2.9, "along c": 10}, "hole_density_of_states_mass_mₑ": 5.1, "effective_density_of_valence_states_at_300_K_per_cm3": 2.9e+20, "valence_top_at": "near k = (0.13, 0.13, 0.48)", "distance_to_the_next_valence_band_of_its_spin_eV": 0.4}, "ground_state": {"method": "r²SCAN", "program": "dft", "energy_above_hull_meV_per_atom": 95, "magnetic_order": "antiferromagnetic"}, "notes_on_the_results": {"notes": ["HSE06 puts the conduction bottom at Γ, so the electrons' masses may differ from these.", "HSE06 puts the valence top at X, so the holes' masses may differ from these.", "The gap of these bands, 0.29 eV, is well under HSE06's, 1.74, but HSE06 can overstate the gaps of such compounds, so either may be the nearer.", "The real crystal may be a metal, without these band edges.", "The remaining notes are on the crystal's structure and ground state.", "Without a U, the gap in r²SCAN of a compound with moments on an open d shell can be several times too narrow."], "on_the_method": {"known_error": "We have no test on magnets or on bands as narrow as its electrons' and holes', whose masses depend strongly on the functional, and whose real carriers often hop as small polarons."}}, "run_times": {"this_property": ["r²SCAN single point with band energies, 6 runs (18 atoms, 192 k-points, spin-polarised): from 22 s (bands at 2 k-points) to 2.2 min (bands at 320 k-points) on 16 vCPUs (Intel Xeon), summing to 8.1 min.", "BoltzTraP2, band interpolation and Boltzmann transport (18 atoms, 10 bands, 553 irreducible k-points): 6 s on 4 vCPUs (AMD EPYC).", "Together these used 2.2 vCPU-hours."]}}